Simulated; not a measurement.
{"formula": "La2RhSe", "space_group": "Cmcm", "property": "orbital make-up of the electronic states", "method": {"name": "r²SCAN+rVV10, with Löwdin's projections of the states", "program": "our DFT code", "known_error": "In our tests on 61 crystals, our DFT code and VASP agreed within 0.05 eV on a centre and 1 point on a share nine times in ten, but another choice of orbitals often changes a share by 10 to 60% of itself, and typically moves a centre by 0.1 eV, or by 0.3 for an early metal's d and 0.7 for a metal's p."}, "notes": ["Our DFT code projects the states on free atoms' orbitals, made orthogonal by Löwdin's method, and our own script averages over energy, so counts and shares are approximate.", "A shell's centre is the mean energy of the middle 80% of its filled states, over all its element's atoms, and its marks are the means around their 10% and 90% points. Its count includes its share of the bonds, so a formally empty shell has one too.", "Energies are from the Fermi level, and states are counted down to −12 eV, or −17 for La 5d and Se 4p. A shell may have gaps between its marks, so its centre is a mean and needn't be a level. Weight in a distant band can pull a mark far out, and the centre too.", "Densities of states are of both spins, and are converged to about 5%, except beside narrow peaks and in dips. Those at the Fermi level are averaged over about 0.1 eV, so beside a steep edge they take in its tail.", "The rest of the states lies in shells that aren't named, such as most elements' outer s, or in no orbital, as between the atoms. Most metals' empty p shells aren't projected on, so their neighbours' counts and shares take in part of that weight.", "The d shell of La is wide enough to take in part of the neighbours' states, so its weight in the filled states and at the Fermi level can be too high.", "The f shell of La is empty in the free atom, so its count is mixed in from other states, and its weight in the filled states and at the Fermi level depends much on the projection.", "These states are calculated without spin–orbit coupling, which would split Se 4p."], "structure": {"cell": {"a": 4.063, "b": 23.242, "c": 4.442}, "sites": [["La", "4c", 0, 0.0585, 0.25], ["La", "4c", 0, 0.3281, 0.25], ["Rh", "4c", 0, 0.4507, 0.25], ["Se", "4c", 0, 0.1919, 0.25]], "relaxed_in": "r²SCAN+rVV10", "starting_structure": "a calculated one from the Alexandria database"}, "values": {"filled_shells": {"La 5d": {"electrons_per_atom": 2.0, "centre_eV": -2.79, "lower_mark_eV": -6.5, "upper_mark_eV": -0.4}, "La 4f": {"electrons_per_atom": 0.2, "centre_eV": -2.26, "lower_mark_eV": -4.1, "upper_mark_eV": -0.4}, "Rh 4d": {"electrons_per_atom": 8.3, "centre_eV": -2.42, "lower_mark_eV": -3.2, "upper_mark_eV": -1.6}, "Se 4p": {"electrons_per_atom": 4.5, "centre_eV": -4.27, "lower_mark_eV": -5.1, "upper_mark_eV": -3.3}}, "states_at_the_fermi_level_per_eV_per_atom": 0.77, "mean_states_per_eV_per_atom_in_ranges_from_the_fermi_level": {"−1.5 to 0 eV": 0.42, "−0.3 to 0 eV": 0.46, "0 to 0.3 eV": 0.94, "0 to 1.5 eV": 1.0}, "shares_at_the_fermi_level_percent": {"La 5d": 65, "Rh 4d": 11, "La 4f": 7, "Se 4p": 3, "the rest": 15}, "states_at_the_fermi_level_per_eV_per_atom_of_its_element": {"La 5d": 0.99, "La 4f": 0.11, "Rh 4d": 0.32, "Se 4p": 0.077}}, "ground_state": {"method": "r²SCAN+rVV10", "program": "our DFT code", "energy_above_hull_meV_per_atom": 75, "magnetic_order": "none"}, "notes_on_the_results": {"notes": ["Within 1.5 eV of the Fermi level the density of states, per eV and atom and averaged over about 0.1 eV, is highest (1.59) at the upper end of that range. Within 1.5 eV of the Fermi level it is lowest (0.14) at −0.65 eV."]}, "run_times": {"this_property": ["Our DFT code, r²SCAN+rVV10 single point with density of states (8 atoms, 648 k-points, 3,840-point k-mesh for the density of states): 74 s on 16 vCPUs (Intel Xeon)."]}}